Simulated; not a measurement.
{"formula": "Ca3BiP", "space_group": "P2_1/m", "property": "relaxed structure and formation energy", "method": {"name": "r²SCAN+rVV10", "program": "our DFT code"}, "notes": ["A learned potential took the relaxation's first steps, and DFT finished it. No distortion of lower symmetry was looked for, except any that an order of spins or orbitals brings, so the crystal may be unstable against one.", "The values with spin–orbit coupling rest on a further run, with no atom moved. All the others leave it out. In our tests on six compounds, our DFT code and VASP differed by 0.01 eV per atom on average in the coupling's effect on the formation energy.", "The hull is built from a list of measured and predicted phases of these elements, in the same method. Most of those were relaxed by a learned potential and then loosely by DFT, which in a few left the potential's cell as it was.", "Without spin–orbit coupling, which lowers free atoms of Tl, Pb, Bi and Po, the cohesive energy is too high.", "A label such as Ca1 counts that element's sites, in the structure's order.", "The formation energy is relative to fcc Ca, rhombohedral Bi and black P (measured enthalpies usually start from red P or else from white P, which lies higher)."], "caution": "Some of these results are doubtful; see the notes after them.", "values": {"formation_energy_eV_per_atom": -1.148, "energy_above_hull_meV_per_atom": 75, "cohesive_energy_eV_per_atom": 3.7, "band_gap_eV": 0.63, "gap_is_direct": false, "least_direct_gap_eV": 0.65, "density_g_per_cm3": 3.79, "volume_Å3_per_atom": 31.55, "magnetic_order": "none", "formation_energy_with_spin_orbit_eV_per_atom": -1.137, "band_gap_with_spin_orbit_eV": 0.54, "least_direct_gap_with_spin_orbit_eV": 0.54, "dimensions_of_bonding": 3, "is_polar": false, "nearest_neighbours_Å": {"Ca–P": 2.75, "Ca–Bi": 3.15}, "neighbours": {"Ca1": "3 P (1 at 2.84 and 2 at 2.90 Å) and 2 Bi at 3.45 Å [CaP₃, with angles of 95 and 98°]", "Ca2": "1 P at 2.75 Å and 3 Bi (2 at 3.15 and 1 at 3.38 Å) [CaPBi₃, with angles of 85, 88, 108 and 133°]", "Ca3": "2 P at 2.90 Å (98° apart) and 3 Bi (1 at 3.32 and 2 at 3.38 Å)", "Bi": "8 Ca at 3.15 to 3.45 Å", "P": "6 Ca (1 at 2.75, 1 at 2.84 and 4 at 2.90 Å) [PCa₆ octahedron, angles 81 to 105°]"}, "shortest_distances_of_other_pairs_Å": {"Ca–Ca": 3.74}, "lowest_mixture_of_other_formulas": [{"formula": "Ca3Bi2", "space_group": "Pnma", "share_of_atoms": 0.5, "formation_energy_eV_per_atom": -1.056, "structure_is_from": "our own calculations"}, {"formula": "Ca3P2", "space_group": "C2/m", "share_of_atoms": 0.5, "formation_energy_eV_per_atom": -1.333, "structure_is_from": "OQMD"}], "energy_above_that_mixture_meV_per_atom": 46}, "structure": {"cell": {"a": 8.466, "b": 4.387, "c": 8.54, "beta": 95.94}, "sites": [["Ca", "2e", 0.0724, 0.25, 0.3338], ["Ca", "2e", 0.3119, 0.25, 0.9625], ["Ca", "2e", 0.6352, 0.25, 0.3824], ["Bi", "2e", 0.6426, 0.25, 0.7721], ["P", "2e", 0.1517, 0.25, 0.6655]], "relaxed_in": "r²SCAN+rVV10", "before_relaxation": {"source": "a calculated one from the Alexandria database", "space_group": "P2_1/m", "cell": {"a": 8.519, "b": 4.414, "c": 8.641, "beta": 96.28}, "sites": [["Ca", "2e", 0.0706, 0.25, 0.3352], ["Ca", "2e", 0.3114, 0.25, 0.9607], ["Ca", "2e", 0.6353, 0.25, 0.3824], ["Bi", "2e", 0.6446, 0.25, 0.7728], ["P", "2e", 0.1526, 0.25, 0.6642]]}}, "notes_on_the_results": {"notes": ["With a gap as narrow as this crystal's, r²SCAN+rVV10 can put the wrong valley lowest, as it does in Ge.", "Through its 3 P, Ca1 shares edges with 3 Ca, and corners with 9 Ca (Ca–P–Ca 87 to 172°). Through its 1 P, Ca2 shares corners with 5 Ca (Ca–P–Ca 83 to 164°). Through its 2 P, Ca3 shares an edge with 1 Ca, and corners with 8 Ca (Ca–P–Ca 83 to 172°). That count leaves out Bi.", "The crystal lies 75 meV per atom above another structure of this formula, one from OQMD in space group Pnma. That structure has a formation energy of −1.223 eV per atom and 30.9 Å³ per atom, and is listed with 20 atoms in its primitive cell. On its own mesh of k-points, that structure's gap is 1.4 eV in r²SCAN+rVV10.", "No moments survive from a start with parallel spins.", "The band gap is indirect, from the zone-boundary point k = (0, 0, 0.5) to Γ. The least direct gap lies at Γ. Here k is in the reciprocal axes of the conventional cell.", "Spin–orbit coupling changes the gap by at most a third, and on average narrows the direct gaps by under a third of the least one, so the bands are taken not to be inverted by it.", "Spin–orbit coupling narrows the gap in r²SCAN+rVV10 little, if at all. In our tests on such compounds of Pb, Bi or Po, that gap was typically 20 to 30% narrower than HSE06's, which may itself be too wide."], "on_the_method": {"known_error": "On compounds with a large volume per atom in our tests, it missed measured formation enthalpies by 0.06 eV per atom and volumes by 1.7% on average. Its competing phases and elements may have used any of our builds. Put on one zero, their energies agreed within 0.13 meV per atom in nine of ten, but about one magnetic run in fifty ended in another state."}}, "run_times": {"relaxation_and_ground_state": ["The learned potential PET-MAD, first guess at the structure, which DFT may not use (10 atoms): 18 s on 4 vCPUs (AMD EPYC).", "Our DFT code, r²SCAN+rVV10 single point, 2 runs (10 atoms): 16 s (40 k-points) and 22 s (36 k-points, spin-polarised) on 4 vCPUs (Intel Xeon).", "Our DFT code, r²SCAN+rVV10 single point (10 atoms, 140 k-points): 4 s on 16 vCPUs (AMD EPYC).", "Our DFT code, r²SCAN+rVV10 relaxation (10 atoms, 72 k-points, 5 steps): 9 s on 16 vCPUs (Intel Xeon).", "Our DFT code, r²SCAN+rVV10 single point with band energies, 2 runs (10 atoms, 72 k-points): 13 s (bands at 21 k-points) and 16 s (bands at 140 k-points) on 16 vCPUs (Intel Xeon).", "Our DFT code, r²SCAN+rVV10+SOC single point with band energies, 2 runs (10 atoms, 40 k-points): 11 s (with a search for the band edges over many further k-points) and 15 s (bands at 12 k-points) on 16 vCPUs (Intel Xeon).", "Together these used 22 vCPU-minutes."]}}